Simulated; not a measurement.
{"formula": "Ni3Pd7", "space_group": "C2/m", "property": "relaxed structure and formation energy", "method": {"name": "r²SCAN", "program": "dft", "known_error": "On magnetic metals in our tests, it missed measured formation enthalpies by 0.08 eV per atom and volumes by 2% on average. Its competing phases and elements may have used one too. Put on one zero, their energies agreed within 0.13 meV per atom in nine of ten, but about one magnetic run in fifty ended in another state."}, "notes": ["A learned potential took the relaxation's first steps, and DFT finished it. No distortion of lower symmetry was looked for, except any that an order of spins or orbitals brings, so the crystal may be unstable against one.", "The hull is built from a list of measured and predicted phases of these elements, in the same method. Most of those were relaxed by a learned potential and then loosely by DFT, which in a few left the potential's cell as it was.", "In our tests the cohesive energies of 22 transition metals missed by 0.4 eV per atom on average, and a compound carries its elements' errors in proportion.", "The states at the Fermi level are averaged over about 0.1 eV.", "A label such as Ni1 counts that element's sites, in the structure's order.", "The formation energy is relative to ferromagnetic fcc Ni and fcc Pd (ferromagnetic in r²SCAN, unlike the real metal; the moments lower it by about 10 meV per atom).", "Our list of phases has no other structure of this formula, so none was compared.", "r²SCAN can give a metal moments that are too large, or that the real one lacks, and can choose the wrong order."], "values": {"formation_energy_eV_per_atom": 0.011, "energy_above_hull_meV_per_atom": 33, "cohesive_energy_eV_per_atom": 4.25, "band_gap_eV": 0.0, "states_at_fermi_level_per_eV_per_atom": 0.81, "unenhanced_sommerfeld_coefficient_mJ_per_K2_per_mol_of_atoms": 1.92, "density_g_per_cm3": 11.0, "volume_Å3_per_atom": 13.91, "magnetic_order": "ferromagnetic", "kind_of_order_is_decided_in_this_method": true, "net_moment_μB_per_formula_unit": 5.26, "dimensions_of_bonding": 3, "is_polar": false, "nearest_neighbours_Å": {"Ni–Pd": 2.58}, "neighbours": {"Ni1": "12 Pd (4 at 2.64, 4 at 2.70 and 4 at 2.80 Å) [cuboctahedron]", "Ni2": "10 Pd at 2.58 to 2.76 Å and 2 Ni at 2.77 Å [cuboctahedron]", "Pd1": "4 Ni (2 at 2.66 and 2 at 2.70 Å) and 8 Pd at 2.72 Å [cuboctahedron]", "Pd2": "5 Ni at 2.64 to 2.73 Å and 7 Pd at 2.69 to 2.76 Å [cuboctahedron]", "Pd3": "5 Ni (1 at 2.58, 2 at 2.61 and 2 at 2.80 Å) and 7 Pd at 2.69 to 2.74 Å [cuboctahedron]", "Pd4": "4 Ni (2 at 2.64 and 2 at 2.76 Å) and 8 Pd at 2.70 to 2.74 Å [cuboctahedron]"}, "lowest_mixture_of_other_formulas": [{"formula": "NiPd3", "space_group": "P4/mmm", "share_of_atoms": 0.933, "formation_energy_eV_per_atom": -0.023, "structure_is_by_analogy": true}, {"formula": "Ni", "share_of_atoms": 0.067}], "energy_above_that_mixture_meV_per_atom": 33}, "structure": {"cell": {"a": 13.672, "b": 3.85, "c": 5.408, "beta": 102.21}, "sites": [["Ni", "2a", 0, 0, 0], ["Ni", "4i", 0.1992, 0, 0.6069], ["Pd", "2c", 0, 0, 0.5], ["Pd", "4i", 0.2017, 0, 0.1135], ["Pd", "4i", 0.3916, 0, 0.6774], ["Pd", "4i", 0.4041, 0, 0.185]], "relaxed_in": "r²SCAN", "before_relaxation": {"source": "a calculated one from the Alexandria database", "space_group": "C2/m", "cell": {"a": 13.859, "b": 3.856, "c": 5.46, "beta": 102.22}, "sites": [["Ni", "2a", 0, 0, 0], ["Ni", "4i", 0.1998, 0, 0.6038], ["Pd", "2c", 0, 0, 0.5], ["Pd", "4i", 0.2024, 0, 0.1139], ["Pd", "4i", 0.3939, 0, 0.6839], ["Pd", "4i", 0.4029, 0, 0.1882]]}}, "notes_on_the_results": {"notes": ["The relaxed crystal is itself among the listed phases, one from Alexandria."]}, "run_times": {"relaxation_and_ground_state": ["The learned potential PET-OMat, first guess at the structure, which DFT may not use (10 atoms): 9 s on 4 vCPUs (AMD EPYC).", "r²SCAN single point, 9 runs: from 10 s (10 atoms, 240 k-points, light settings) to 3.6 min (20 atoms, 135 k-points, spin-polarised, light settings) on 4 vCPUs, summing to 14 min.", "r²SCAN single point, 11 runs (spin-polarised): from 9 s (10 atoms, 240 k-points, light settings) to 65 s (20 atoms, 375 k-points) on 16 vCPUs, summing to 5.8 min.", "r²SCAN relaxation (10 atoms, 280 k-points, spin-polarised, 5 steps): 5 s on one H100 GPU.", "r²SCAN relaxation, 2 runs (spin-polarised): 26 s (10 atoms, 675 k-points, 4 steps) and 37 s (20 atoms, 144 k-points, 5 steps) on 16 vCPUs (AMD EPYC).", "r²SCAN single point (10 atoms, 240 k-points, spin-polarised, light settings): 30 s on 16 vCPUs (Intel Xeon 6975P-C).", "r²SCAN single point with band energies (10 atoms, 675 k-points, bands at 432 k-points, spin-polarised): 3.8 min on 4 vCPUs (Intel Xeon Platinum 8259CL).", "Together these used 3.1 vCPU-hours and 5 s of an H100."]}}